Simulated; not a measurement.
{"formula": "BaS3", "space_group": "Aea2", "property": "band gap", "method": {"name": "HSE06, without phonons or spin–orbit coupling, but for the values that name the coupling", "program": "dft", "known_error": "In our tests on 150 semiconductors to which it gave 1 to 4 eV, HSE06 missed the measured gap by 0.3 eV on average, and was up to about 1 eV too narrow in ionic ones."}, "notes": ["Coordinates of k are in the reciprocal axes of the conventional cell."], "structure": {"cell": {"a": 6.95, "b": 8.625, "c": 7.421}, "sites": [["Ba", "4a", 0, 0, 0], ["S", "4a", 0, 0, 0.4691], ["S", "8b", 0.1279, 0.1644, 0.6352]], "relaxed_in": "r²SCAN+rVV10", "starting_structure": "a calculated one from the Alexandria database"}, "values": {"band_gap_eV": 2.11, "gap_type": "direct", "valence_top_at": "zone-boundary point k = (0, 1, 0)", "conduction_bottom_at": "zone-boundary point k = (0, 1, 0)", "least_direct_gap_eV": 2.11, "band_gap_with_spin_orbit_eV": 2.12}, "measured": ["Measured on BaS3 (P-421m): band gap 2.51 eV (nanostructure, diffuse reflectance).", "Measured on BaS3 (P-421m): optical gap 2.6 eV (give or take 0.1, at room temperature, from a Tauc plot of transmittance, on a polycrystalline film)."], "ground_state": {"method": "r²SCAN+rVV10", "program": "dft", "energy_above_hull_meV_per_atom": 54, "band_gap_eV": 1.33, "magnetic_order": "none"}, "notes_on_the_results": {"notes": ["The gap with spin–orbit coupling is HSE06's, plus the 0.01 eV that the coupling adds to the gap in r²SCAN on this structure.", "The remaining notes are on the crystal's structure and ground state.", "The crystal lies 54 meV per atom above another structure of this formula, one from the Materials Project in space group P-42_1m."]}, "run_times": {"this_property": ["HSE06 single point with band energies (8 atoms, 64 k-points, bands at 1 k-point): 13 s on 16 vCPUs (AMD EPYC).", "r²SCAN single point, 2 runs (8 atoms): 7 s (36 k-points) and 12 s (192 k-points) on 4 vCPUs (AMD EPYC).", "r²SCAN single point with band energies, 2 runs (8 atoms, 36 k-points): 5 s (bands at 4 k-points) and 16 s (bands at 66 k-points) on 4 vCPUs (AMD EPYC).", "r²SCAN+SOC single point with band energies (8 atoms, 36 k-points, with a search for the band edges over many further k-points): 17 s on 16 vCPUs (AMD EPYC).", "Together these used 11 vCPU-minutes.", "Of these, the runs added for a study of the band edges with spin–orbit coupling (methods run: r²SCAN, r²SCAN+SOC) used 7.2 vCPU-minutes.", "A calculation may also rest on runs that weren't added for it."]}}